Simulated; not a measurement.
{"formula": "CH3NH3SnI3", "space_group": "Pm", "property": "Bader charges", "method": {"name": "r²SCAN+rVV10, with Bader's analysis of the density", "program": "our DFT code", "known_error": "In our tests on over 100 crystals, our DFT code's and VASP's mean charges of an element differed by 0.01 e in the median, and by about 0.3 e at most, in perchlorates, where our DFT code's match a calculation with all the electrons."}, "notes": ["Sites are numbered by element in the order of the structure's list, and are given only where an element's atoms differ by 0.05 e or more.", "A Bader charge is not an oxidation state: in a salt it's usually smaller, and in an alloy it also counts how the atoms share the space.", "Our own script averages the atoms' charges, and gives any maximum of the density on a bond between two like atoms of a non-metal or metalloid to those atoms.", "The values leave out spin–orbit coupling.", "The remaining notes are on the crystal's structure and ground state.", "Another structure of this formula may hold other molecules, as an isomer does, and then isn't a form of the same compound.", "The ground state's two gaps alone don't show whether spin–orbit coupling has inverted the bands.", "With spin–orbit coupling a gap in r²SCAN+rVV10 is usually too narrow, unless the bands are inverted, so it needn't be nearer the real one than the gap without."], "caution": "The crystal's structure or ground state is in some doubt; see the notes after the results.", "structure": {"cell": {"a": 6.243, "b": 6.178, "c": 6.251, "beta": 93.44}, "sites": [["N", "1a", 0, 0, 0], ["H", "1a", 0.1607, 0, 1.0434], ["H", "1a", 0.6985, 0, 0.1332], ["H", "2c", 0.9703, 0.1347, 0.9055], ["H", "2c", 0.9039, 0.1447, 0.2841], ["Sn", "1b", 0.4181, 0.5, 0.6261], ["C", "1a", 0.8665, 0, 0.19], ["I", "1a", 0.4337, 0, 0.6406], ["I", "1b", 0.3799, 0.5, 0.152], ["I", "1b", 0.9073, 0.5, 0.6695]], "relaxed_in": "r²SCAN+rVV10", "starting_structure": "a calculated one from the Alexandria database"}, "values": {"mean_charges_e": {"N": -1.11, "H": 0.27, "Sn": 0.96, "C": 0.24, "I": -0.58}, "charges_of_unlike_sites_e": {"H1": 0.47, "H2": 0.08, "H3": 0.47, "H4": 0.08}, "mean_basin_volumes_Å3": {"N": 13.5, "H": 5.6, "Sn": 24.4, "C": 10.8, "I": 52.0}}, "ground_state": {"method": "r²SCAN+rVV10", "program": "our DFT code", "energy_above_hull_meV_per_atom": 41, "magnetic_order": "none"}, "notes_on_the_results": {"notes": ["The remaining notes are on the crystal's structure and ground state.", "The crystal's relaxation moved far from the starting structure.", "The crystal's strongest bonds, judged by their lengths, formed layers before its relaxation, and now form a three-dimensional network.", "Another structure of this formula, one from the Materials Project in space group Pnma, lies 5 meV per atom below the crystal.", "At its size, the gap in r²SCAN+rVV10 is typically 20 to 40% too narrow, by our tests, and can be under half the real one."]}, "run_times": {"this_property": ["Our DFT code, r²SCAN+rVV10 single point with Bader charges (12 atoms, 150 k-points): 13 s on 16 vCPUs (Intel Xeon)."]}}